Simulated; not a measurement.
{"formula": "Fr2FeSe2", "space_group": "Ibam", "property": "orbital make-up of the electronic states", "method": {"name": "r²SCAN+rVV10, with Löwdin's projections of the states", "program": "our DFT code", "known_error": "In our tests on 61 crystals, our DFT code and VASP agreed within 0.05 eV on a centre and 1 point on a share nine times in ten, but another choice of orbitals often changes a share by 10 to 60% of itself, and typically moves a centre by 0.1 eV, or by 0.3 for an early metal's d and 0.7 for a metal's p."}, "notes": ["Our DFT code projects the states on free atoms' orbitals, made orthogonal by Löwdin's method, and our own script averages over energy, so counts and shares are approximate.", "A shell's centre is the mean energy of the middle 80% of its filled states, over all its element's atoms, and its marks are the means around their 10% and 90% points. Its count includes its share of the bonds, so a formally empty shell has one too.", "Energies are from the valence-band top, and states are counted down to −12 eV, or −17 for Se 4p. A shell may have gaps between its marks, so its centre is a mean and needn't be a level. Weight in a distant band can pull a mark far out, and the centre too.", "The shares of the highest filled and the lowest empty state are means over any states that are degenerate with them. Those within 0.3 eV can differ, since a flatter band nearby can outweigh that state.", "The rest of the states lies in shells that aren't named, such as most elements' outer s, or in no orbital, as between the atoms. Most metals' empty p shells aren't projected on, so their neighbours' counts and shares take in part of that weight.", "These states are calculated without spin–orbit coupling, which would split Se 4p.", "The remaining notes are on the crystal's structure and ground state.", "Nearly all the compounds of Fr from which the hull is built are copies of like elements' compounds, so a missing competing phase is likelier than usual.", "Without a U, the gap in r²SCAN+rVV10 of a compound with moments on an open d shell can be several times too narrow.", "r²SCAN+rVV10 can choose the wrong magnetic order, or give one to a crystal that really has none.", "r²SCAN puts the magnetic metals Cr, Fe and Co too low in energy beside many of their compounds, so this crystal's energy above the hull may be too high."], "caution": "The crystal's structure or ground state is in some doubt; see the notes after the results.", "values": {"filled_shells": {"Fe 3d": {"electrons_per_atom": 6.4, "centre_eV": -3.04, "lower_mark_eV": -4.3, "upper_mark_eV": -0.2}, "Se 4p": {"electrons_per_atom": 5.2, "centre_eV": -2.58, "lower_mark_eV": -4.4, "upper_mark_eV": -1.2}}, "shares_within_0.3_eV_of_the_valence_band_top_percent": {"Fe 3d": 89, "Se 4p": 2, "the rest": 8}, "shares_within_0.3_eV_of_the_conduction_band_bottom_percent": {"Fe 3d": 80, "Se 4p": 12, "the rest": 8}, "shares_of_the_highest_filled_state_percent": {"Fe 3d": 85, "Se 4p": 5, "the rest": 9}, "shares_of_the_lowest_empty_state_percent": {"Fe 3d": 77, "Se 4p": 1, "the rest": 23}, "other_spins_edge_below_the_valence_band_top_eV": 0.42, "other_spins_edge_above_the_conduction_band_bottom_eV": 0.15, "top_and_bottom_have_opposite_spins": false}, "structure": {"cell": {"a": 7.6, "b": 14.587, "c": 6.495}, "sites": [["Fr", "8j", 0.1653, 0.3491, 0], ["Fe", "4a", 0, 0, 0.25], ["Se", "8j", 0.1723, 0.0922, 0]], "relaxed_in": "r²SCAN+rVV10", "starting_structure": "a guess, made by putting other elements into another crystal's structure, with its cell estimated from like compounds, by learned potentials and a fit to DFT's volumes"}, "ground_state": {"method": "r²SCAN+rVV10", "program": "our DFT code", "energy_above_hull_meV_per_atom": 30, "magnetic_order": "ferromagnetic", "kind_of_order_is_decided_in_this_method": false}, "notes_on_the_results": {"notes": ["The remaining notes are on the crystal's structure and ground state.", "The magnetic order is undecided, since the lowest states are too close to rank with confidence.", "The gap depends on the order: in r²SCAN+rVV10 and on the same k-points, another state, with opposed spins and no net moment, has a gap that is 0.06 eV wider."]}, "run_times": {"this_property": ["Our DFT code, r²SCAN+rVV10 single point with density of states (10 atoms, 5×5×5 k-mesh, 10×10×10 k-mesh for the density of states, spin-polarised): 2.5 min on 16 vCPUs (Intel Xeon)."]}}